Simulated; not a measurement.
{"what": "the N 1s XPS line at a defect", "defect": "a vacancy of Ti", "place": "in the electrode's outer plane at interface 1", "stack": "amorphous SiO₂ between TiN(001) electrodes with 1.7 more O per nm²", "model": "The clean cell has 266 atoms and an area of 116 Å², with sides of 10.8 and 10.8 Å. It repeats the electrode and the oxide with no vacuum, so it's a shorted capacitor with two interfaces, whose outer planes of metal are 20.8 Å apart. The electrode is 5 atomic planes of rock-salt TiN(001). It has r²SCAN's lattice. The oxide has 2 O atoms beyond its formula for each interface. The learned potential PET-MAD melted the oxide and cooled it over 19 ps to its bulk's density, with springs that kept the electrode whole, the silica fully bonded and the layers from mixing. r²SCAN took the lowest of 2 such stacks, tried 14 local disturbances on it (none of the last round lowered it by over 0.06 eV), and relaxed its atoms and period. It is one model, and a real interface has many structures. A barrier comes from a straight line through the oxide's inner potentials, extended towards the metal, though in a glass they can bend. ", "method": "XPS binding energies by ΔSCF in VASP 6.6.1, with plane waves to 420 eV and PAW potentials, in the meta-GGA r²SCAN, the meta-GGA LAK and the GGA PBEsol, each self-consistent. A binding energy is the total energy with one core electron taken from one atom, less the ground state's, with the atoms held. The valence electrons relax about the hole. The hole is spherical and has no spin, and the other core electrons are frozen, so there are no multiplets, spin–orbit splittings, satellites or widths. The structures were relaxed beforehand in our DFT code's r²SCAN. The runs have the one k-point (¼, ¼, 0), 0.2 eV of Gaussian smearing and no spin. The electron goes to the Fermi level, so the cell stays neutral. The hole's periodic images are removed by this study's own model of a Gaussian charge between grounded plates, with the oxide's calculated optical permittivity. The metal's electrons screen the hole, partly on its own atom, whose gain is counted in the bands within about 1 eV of the Fermi level. Holes are made only in the metal and within about 5.5 Å of it, since in so small a cell a further one and its images can pull the oxide's conduction band down to the Fermi level. The defect has the lowest form that a search found near its site, from starts that were built by rule or proposed by learned potentials. It's named as it was built, and its bonds show what it became. Only a few of the added and near atoms have a hole. Most near ones were picked for a bond to an added atom or for the largest change of their potential in our DFT code, so they aren't typical. The Fermi level sets its charge. Its own images are removed by that model too, with the static permittivity and a charge that is fitted to the far atoms' levels. The PAW files are N, O, Si_GW and Ti_sv. Where mixing didn't settle, a run went on by direct minimisation, and any error from FEXCP is that first try's.", "known_errors": "Against measurements, this study's HSE06 values (r²SCAN's at metals) were off on average by 0.32 eV (28.4%) in 55 shifts of atoms at interfaces or defects (with the right sign in 50 of the 51 of 0.3 eV or more), 0.33 eV (12.1%) in 16 shifts between layers (with the right sign in 16 of the 16 of 0.3 eV or more) and 0.42 eV (42% of a typical shift of 1 eV) in 38 lines counted from another element's or from a metal's Fermi level. Our marks are 25% with nine right signs in ten for each of the first two groups, and 0.5 eV for the third. By those, the first misses. Without GeO₂'s values, whose miss led us to change Ge's PAW file, the first group was 0.29 eV (26.6%) off, and the first misses. 49 more measured values have no calculated one. A measured peak's assignment to a bonding is itself often inferred, and some were measured on another shell, as Ga's and Ge's 3d. As a test of the frozen core, HSE06's shifts between gas molecules were set against all-electron ΔSCF in PySCF: N 1s was, on average over 5 shifts, 0.07 eV (2%) off. The oxide's binding energies include this model's interface dipole, and are probably too high: against 18 measurements, such stacks' barriers for electrons in our DFT code's HSE06 were 0.8 eV off on average (25%) with oxidised interfaces and 1.3 eV (42%) with stoichiometric ones, mostly too low. In r²SCAN, in two stacks on Ru, a 4 × 4 mesh of k-points lowered the metal's line by 0.12 to 0.13 eV, which can be most of a metal atom's shift, and six of the oxide's by up to 0.06 eV (6% of a shift of 1 eV). In four stacks, twice the area moved eight of the oxide's lines by −0.07 to +0.12 eV. It raised most those whose hole draws part of an electron into the oxide, as happens where the barrier is low. ", "conventions": "A shift is positive where the binding energy is higher, and counts from a layer's mean line in the clean stack: N 1s from that of the electrode. A mean line is that of the layer's regular inner atoms, with their mean initial state and the mean screening of up to three of them. In the oxide they are those 3 to 5.5 Å from the metal, which screens them more than it would a thick film, and so unevenly that this zero is uncertain by a few tenths of an eV. A shift's initial-state part is that of the core's Kohn–Sham level in the ground state, and its final-state part is the rest, which comes from how the hole is screened. Each binding energy is calculated as a difference from the same line in a gas, and put on an absolute scale by the measured N 1s at 405.56 eV in NH₃ (as given in Huang, J. Chem. Theory Comput., 20, 7990, 2024). A shift uses no measured value. Bader charges are our DFT code's, in r²SCAN, without the hole. Atoms keep their numbers in the clean stack. A depth counts from the plane that divides two layers, which an interface's own atoms can lie on either side of. Added atoms follow the last. A change is an atom's binding energy with the defect, less its own in the clean stack. Places in Å count from the defect's centre, with z across the layers.", "mean_lines_of_the_clean_stack": [{"line": "N 1s", "layer": "electrode", "inner_atoms": 13, "of_which_a_hole_counts_in_the_mean": 1, "shift_eV": "the zero", "N 1s binding energy from the Fermi level, eV": {"r²SCAN": 397.22, "LAK": 397.17, "PBEsol": 397.44}, "standard_deviation_of_their_initial_state_shifts_in_PBEsol_eV": 0.04}], "the_same_atoms_in_the_clean_stack": [{"atom": "N80", "place": "2.1 Å into the electrode from the electrode's outer plane at interface 1", "bonds_angstrom": {"Ti110": 1.994, "Ti58": 2.1, "Ti81": 2.125, "Ti100": 2.134, "Ti88": 2.135, "Ti87": 2.145}, "bader_charge": -1.81, "N 1s shift, eV": {"r²SCAN": 0.16, "LAK": 0.16, "PBEsol": 0.17}, "parts_of_PBEsol's_shift_eV": {"initial_state": 0.1, "final_state": 0.07}, "N 1s binding energy from the Fermi level, eV": {"r²SCAN": 397.39, "LAK": 397.33, "PBEsol": 397.61}}, {"atom": "N105", "place": "in the electrode's outer plane at interface 1", "bonds_angstrom": {"Ti123": 2.01, "Ti109": 2.092, "Ti110": 2.128, "Ti81": 2.147, "Ti130": 2.151}, "bader_charge": -1.72, "N 1s shift, eV": {"r²SCAN": -0.43, "LAK": -0.43, "PBEsol": -0.42}, "parts_of_PBEsol's_shift_eV": {"initial_state": -0.35, "final_state": -0.07}, "N 1s binding energy from the Fermi level, eV": {"r²SCAN": 396.79, "LAK": 396.73, "PBEsol": 397.02}}], "with_the_defect": [{"place": "in the electrode's outer plane at interface 1", "atoms_with_a_hole": [{"atom": "N80", "which": "2.1 Å from the defect's centre", "place": "2.2 Å into the electrode from the electrode's outer plane at interface 1", "bonds_angstrom": {"Ti88": 2.044, "Ti100": 2.054, "Ti81": 2.054, "Ti87": 2.081, "Ti58": 2.107}, "bader_charge": -1.69, "N 1s shift, eV": {"r²SCAN": -0.57, "LAK": -0.58, "PBEsol": -0.54}, "parts_of_PBEsol's_shift_eV": {"initial_state": -0.55, "final_state": 0.01}, "N 1s binding energy from the Fermi level, eV": {"r²SCAN": 396.66, "LAK": 396.59, "PBEsol": 396.9}, "change_eV": {"r²SCAN": -0.73, "LAK": -0.75, "PBEsol": -0.71}, "parts_of_PBEsol's_change_eV": {"initial_state": -0.65, "final_state": -0.06}}, {"atom": "N105", "which": "2.2 Å from the defect's centre", "place": "in the electrode's outer plane at interface 1", "bonds_angstrom": {"Ti123": 1.948, "Ti109": 2.043, "Ti130": 2.076, "Ti81": 2.081}, "bader_charge": -1.56, "N 1s shift, eV": {"r²SCAN": -1.11, "LAK": -1.12, "PBEsol": -1.09}, "parts_of_PBEsol's_shift_eV": {"initial_state": -0.98, "final_state": -0.11}, "N 1s binding energy from the Fermi level, eV": {"r²SCAN": 396.12, "LAK": 396.05, "PBEsol": 396.35}, "change_eV": {"r²SCAN": -0.68, "LAK": -0.68, "PBEsol": -0.67}, "parts_of_PBEsol's_change_eV": {"initial_state": -0.62, "final_state": -0.05}}], "near_atoms_angstrom": {"N80": [0.0, 0.02, -2.09], "N107": [0.44, -2.19, 0.07], "N105": [2.2, 0.45, 0.09], "N108": [-2.22, -0.4, 0.0], "N120": [-0.42, 2.26, 0.01], "Ti123": [1.57, 2.29, 0.06], "Ti87": [0.4, -2.01, -1.9], "Ti88": [-2.0, -0.38, -1.98], "Ti81": [2.01, 0.42, -1.98], "Ti100": [-0.42, 2.03, -1.98], "Ti118": [-1.71, -2.32, 0.33], "Ti128": [-2.42, 1.61, 0.17], "Ti109": [2.51, -1.57, 0.23], "O207": [-2.25, 1.52, 2.03], "O196": [-0.04, -0.52, 3.43], "N84": [-1.66, -2.44, -1.95], "O263": [-1.75, -2.17, 2.19]}, "PBEsol's initial-state changes of the near atoms' lines, with no hole, eV": {"N80 1s": -0.65, "N107 1s": -0.57, "N105 1s": -0.62, "N108 1s": -0.5, "N120 1s": -0.55, "Ti123 2p": 0.11, "Ti87 2p": 0.13, "Ti88 2p": 0.1, "Ti81 2p": 0.05, "Ti100 2p": 0.1, "Ti118 2p": 0.07, "Ti128 2p": 0.11, "Ti109 2p": 0.1, "O207 1s": 0.01, "O196 1s": -0.29, "N84 1s": 0.01, "O263 1s": -0.08}}], "agreement_of_the_functionals_on_the_changes": {"margin": 0.1, "all methods": {"on_each_atom's_sign": {"agree": 2, "disagree": 0}, "on_each_pair's_order": {"agree": 0, "disagree": 0, "too_close_to_tell": 1}}, "LAK against r²SCAN": {"on_each_atom's_sign": {"agree": 2, "disagree": 0}, "on_each_pair's_order": {"agree": 0, "disagree": 0, "too_close_to_tell": 1}, "mean_difference": -0.01, "mean_absolute_difference_as_percent_of_the_mean_size": 1.4, "mean_absolute_difference_in_changes_between_atoms_as_percent_of_their_mean_size": null}, "PBEsol against r²SCAN": {"on_each_atom's_sign": {"agree": 2, "disagree": 0}, "on_each_pair's_order": {"agree": 0, "disagree": 0, "too_close_to_tell": 1}, "mean_difference": 0.015, "mean_absolute_difference_as_percent_of_the_mean_size": 2.1, "mean_absolute_difference_in_changes_between_atoms_as_percent_of_their_mean_size": null}}, "median minutes for one hole on 32 CPUs, with each functional starting from the last one's orbitals": {"PBEsol": 13.9, "r²SCAN": 7.8, "LAK": 6.5}, "run_times": ["single points of the ground state in VASP, in PBEsol, then r²SCAN, then LAK, 2 runs (265 to 266 atoms): 2,138 to 2,598 s each on 32 vCPUs (AMD EPYC).", "single points with a core hole in VASP, in PBEsol, then r²SCAN, then LAK, 5 runs (265 to 266 atoms): 1,424 to 1,823 s each on 32 vCPUs (AMD EPYC, Intel Xeon)."]}